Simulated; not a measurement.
{"series": "the passivants of one O vacancy (at O253, a vacancy of O) in a stack of SiO₂ on the polar faces of 4H-SiC, by the passivant", "what_changes": "the passivant", "about": "These values are gathered from the members' own records, and the series may have further members that aren't given here. A pair of members is compared in the methods that have both. The methods disagree on it if two put it in opposite orders, each by more than any stated margin, and it's otherwise too close to tell if one is within that margin. Signs are counted likewise. A percentage is null where the mean size is within the margin. Agreement between methods doesn't show that they're right.", "quantities": [{"quantity": "the binding energy against the free atoms or radicals, in eV, with the Fermi level at mid-gap in 4H-SiC", "methods_and_checks": ["Plane-wave PAW DFT, with waves that fade out about a cutoff of 510 eV and end at 561, the one k-point (¼, ¼, ¼) and 0.01 eV of Gaussian smearing. The meta-GGA r²SCAN and the screened hybrid HSE06 each relaxed all the atoms, at a fixed lattice. The learned potential PET-MAD proposed the forms. Each defect is in its lowest held charge, and a group such as OH is whole unless a note says otherwise. A layer's band edges are calculated apart, in the same functional on a k-mesh, and lined up by the potential at its inner atoms. They are the bulk material's, and lack a thin layer's confinement, though a monolayer's are those of the lone sheet. A crystal's have r²SCAN's shift from spin–orbit coupling, which nothing else has, and a glass's lie in the tails of its bands. Against 10 measured activation energies of H₂'s reaction with dangling bonds and of the H's loss, with zero-point terms, HSE06 was 0.35 eV off on average (16% of their size). That missed our marks, but beat predicting no change between like cases. The others' mean misses were: HISS 0.36 eV (17%), r²SCAN 0.39 eV (18%). At the Si and Ge of a channel, its barriers counted from H₂ in the gas were on average 0.33 eV too low (21%), and its energies to free an H atom 0.48 eV too high (18%). Some of the measured barriers count from H₂ dissolved in the oxide, which could move that first error by 0.1 eV (6%) either way. Those are all in Si, SiGe, SiC or SiO₂, and no other material's, passivant's or step's energy was checked. r²SCAN's anharmonic X–H stretches were on average 2.6% from 12 measured ones, some of them on free surfaces. That failed our check, as it did no better between like cases than predicting no change. Against 10 measured levels of dangling bonds at Si and SiC under SiO₂, HSE06 was 0.58 eV off on average (28% of the gap). That failed our check, as it did no better between like cases than predicting no change. On Si its +1/0 levels were on average 0.31 eV too low (28%), and its 0/−1 levels 0.13 eV too high (12%). On SiC those of a C adatom over a second-layer C, which may not be the measured centre, were 2.01 eV too high (62%). On the hollow site, which was tried afterwards, its +1/0 level was 0.43 eV too low (13%), and its 0/−1 level 0.92 eV too high (28%). Against 46 measured levels of main-group defects in bulk crystals, placed in the middle of such stacks' channels, HSE06 gave a value for 43, and was 0.13 eV off on average (7% of the gap). That missed our marks, but beat predicting no change between like cases. Against 24 measured levels of transition metals placed likewise, HSE06 was 0.18 eV off on average (13% of the gap). That passed our check. Against 9 measured levels in insulators, which are less surely assigned, HSE06 gave a value for 7, and was 0.54 eV off on average (8% of the insulator's calculated gap), mostly too low. That missed our marks, but beat predicting no change between like cases. Against 36 measured valence offsets at insulators, HSE06 was 0.73 eV off on average (36% of their size), mostly too low. That missed our marks, but beat predicting no change between like cases. HSE06's isotropic hyperfine couplings were a median of 22% from 9 measured ones. That missed our marks, but beat predicting no change between like cases. For SiO₂ on the polar faces of 4H-SiC, the HSE06 barrier for holes from 4H-SiC into amorphous SiO₂, at its (0001) face, is 0.64 eV (23%) under the median of 4 laboratories' measurements, which span 1.1 eV. For SiO₂ on the polar faces of 4H-SiC, the HSE06 barrier for electrons from the valence edge of 4H-SiC into amorphous SiO₂, at its (0001) face, is 0.72 eV (12%) under one laboratory's measurement."], "members": [{"member": "2 F", "HSE06": 9.15, "HISS": 9.5, "r²SCAN": 9.6}, {"member": "2 H", "note": "In HSE06's charge +4 the passivant has left the defect's own atoms, and bonds to Si176 and O238. In HSE06's charge +3 the passivant has left the defect's own atoms, and bonds to Si176 and O238. In HSE06's charge +2 the passivant has left the defect's own atoms, and bonds to Si176 and O232.", "HSE06": 4.63, "HISS": 4.86, "r²SCAN": 4.74}, {"member": "Cl", "note": "At mid-gap HSE06 has the charge 0 when bare, and +1 with the passivant.", "HSE06": 1.95, "HISS": 2.15, "r²SCAN": 1.92}, {"member": "F", "note": "At mid-gap HSE06 has the charge 0 when bare, and +1 with the passivant. In HSE06's charge −1 the passivant has left the defect's own atoms, and bonds to Si174.", "HSE06": 5.13, "HISS": 5.45, "r²SCAN": 5.17}, {"member": "H", "note": "At mid-gap HSE06 has the charge 0 when bare, and +1 with the passivant. In HSE06's charge +3 the passivant has left the vacancy's neighbours, and bonds only to O238. That charge's energies and levels are those of the open vacancy with the passivant beside it. In HSE06's charge +2 the passivant has left the vacancy's neighbours, and bonds only to O238. That charge's energies and levels are those of the open vacancy with the passivant beside it. In HSE06's charge 0 the passivant has left the defect's own atoms, and bonds to Si175. In HSE06's charge −1 the passivant has left the defect's own atoms, and bonds to Si175.", "HSE06": 2.2, "HISS": 2.34, "r²SCAN": 2.31}, {"member": "H and F", "HSE06": 6.81, "HISS": 7.07, "r²SCAN": 7.07}, {"member": "H and OH", "note": "At mid-gap HSE06 has the charge 0 when bare, and +1 with the passivant.", "HSE06": 6.84, "HISS": 7.34, "r²SCAN": 7.03}, {"member": "N", "note": "At mid-gap HSE06 has the charge 0 when bare, and −1 with the passivant. With the passivant: In HSE06's charge +2 and +1 the defect's rebonding has left Si142 short of a bond, about 4 Å away and 3.7 Å into the 4H-SiC from interface 1, the Si face, (0001), of 4H-SiC under SiO₂. A carrier on such an atom counts as staying at the defect, but the place given and the model of the images don't follow it there. ", "HSE06": 5.55, "HISS": 5.56, "r²SCAN": 5.8}, {"member": "NH", "HSE06": 6.08, "HISS": 6.29, "r²SCAN": 6.16}, {"member": "S", "note": "With the passivant: In HSE06's charge +2 the defect's rebonding has left Si147 short of a bond, about 5 Å away and 3.6 Å into the 4H-SiC from interface 1, the Si face, (0001), of 4H-SiC under SiO₂. A carrier on such an atom counts as staying at the defect, but the place given and the model of the images don't follow it there. ", "HSE06": 3.45, "HISS": 3.57, "r²SCAN": 3.57}], "agreement": {"margin": 0.05, "all methods": {"on_each_member's_sign": {"agree": 10, "disagree": 0}, "on_each_pair's_order": {"agree": 44, "disagree": 0, "too_close_to_tell": 1}}, "HISS against HSE06": {"on_each_member's_sign": {"agree": 10, "disagree": 0}, "on_each_pair's_order": {"agree": 44, "disagree": 0, "too_close_to_tell": 1}, "mean_difference": 0.234, "mean_absolute_difference_as_percent_of_the_mean_size": 4.5, "mean_absolute_difference_in_changes_between_members_as_percent_of_their_mean_size": 6.0}, "r²SCAN against HSE06": {"on_each_member's_sign": {"agree": 10, "disagree": 0}, "on_each_pair's_order": {"agree": 44, "disagree": 0, "too_close_to_tell": 1}, "mean_difference": 0.158, "mean_absolute_difference_as_percent_of_the_mean_size": 3.2, "mean_absolute_difference_in_changes_between_members_as_percent_of_their_mean_size": 5.9}}}, {"quantity": "the energy that passivation takes up, in eV, with atoms exchanged with their elements and the Fermi level at mid-gap in 4H-SiC", "methods_and_checks": ["Plane-wave PAW DFT, with waves that fade out about a cutoff of 510 eV and end at 561, the one k-point (¼, ¼, ¼) and 0.01 eV of Gaussian smearing. The meta-GGA r²SCAN and the screened hybrid HSE06 each relaxed all the atoms, at a fixed lattice. The learned potential PET-MAD proposed the forms. Each defect is in its lowest held charge, and a group such as OH is whole unless a note says otherwise. A layer's band edges are calculated apart, in the same functional on a k-mesh, and lined up by the potential at its inner atoms. They are the bulk material's, and lack a thin layer's confinement, though a monolayer's are those of the lone sheet. A crystal's have r²SCAN's shift from spin–orbit coupling, which nothing else has, and a glass's lie in the tails of its bands. Against 10 measured activation energies of H₂'s reaction with dangling bonds and of the H's loss, with zero-point terms, HSE06 was 0.35 eV off on average (16% of their size). That missed our marks, but beat predicting no change between like cases. The others' mean misses were: HISS 0.36 eV (17%), r²SCAN 0.39 eV (18%). At the Si and Ge of a channel, its barriers counted from H₂ in the gas were on average 0.33 eV too low (21%), and its energies to free an H atom 0.48 eV too high (18%). Some of the measured barriers count from H₂ dissolved in the oxide, which could move that first error by 0.1 eV (6%) either way. Those are all in Si, SiGe, SiC or SiO₂, and no other material's, passivant's or step's energy was checked. r²SCAN's anharmonic X–H stretches were on average 2.6% from 12 measured ones, some of them on free surfaces. That failed our check, as it did no better between like cases than predicting no change. Against 10 measured levels of dangling bonds at Si and SiC under SiO₂, HSE06 was 0.58 eV off on average (28% of the gap). That failed our check, as it did no better between like cases than predicting no change. On Si its +1/0 levels were on average 0.31 eV too low (28%), and its 0/−1 levels 0.13 eV too high (12%). On SiC those of a C adatom over a second-layer C, which may not be the measured centre, were 2.01 eV too high (62%). On the hollow site, which was tried afterwards, its +1/0 level was 0.43 eV too low (13%), and its 0/−1 level 0.92 eV too high (28%). Against 46 measured levels of main-group defects in bulk crystals, placed in the middle of such stacks' channels, HSE06 gave a value for 43, and was 0.13 eV off on average (7% of the gap). That missed our marks, but beat predicting no change between like cases. Against 24 measured levels of transition metals placed likewise, HSE06 was 0.18 eV off on average (13% of the gap). That passed our check. Against 9 measured levels in insulators, which are less surely assigned, HSE06 gave a value for 7, and was 0.54 eV off on average (8% of the insulator's calculated gap), mostly too low. That missed our marks, but beat predicting no change between like cases. Against 36 measured valence offsets at insulators, HSE06 was 0.73 eV off on average (36% of their size), mostly too low. That missed our marks, but beat predicting no change between like cases. HSE06's isotropic hyperfine couplings were a median of 22% from 9 measured ones. That missed our marks, but beat predicting no change between like cases. For SiO₂ on the polar faces of 4H-SiC, the HSE06 barrier for holes from 4H-SiC into amorphous SiO₂, at its (0001) face, is 0.64 eV (23%) under the median of 4 laboratories' measurements, which span 1.1 eV. For SiO₂ on the polar faces of 4H-SiC, the HSE06 barrier for electrons from the valence edge of 4H-SiC into amorphous SiO₂, at its (0001) face, is 0.72 eV (12%) under one laboratory's measurement."], "members": [{"member": "2 F", "HSE06": -7.6, "HISS": -8.2, "r²SCAN": -7.89}, {"member": "2 H", "note": "In HSE06's charge +4 the passivant has left the defect's own atoms, and bonds to Si176 and O238. In HSE06's charge +3 the passivant has left the defect's own atoms, and bonds to Si176 and O238. In HSE06's charge +2 the passivant has left the defect's own atoms, and bonds to Si176 and O232.", "HSE06": -0.1, "HISS": -0.33, "r²SCAN": -0.07}, {"member": "Cl", "note": "At mid-gap HSE06 has the charge 0 when bare, and +1 with the passivant.", "HSE06": -0.65, "HISS": -0.94, "r²SCAN": -0.63}, {"member": "F", "note": "At mid-gap HSE06 has the charge 0 when bare, and +1 with the passivant. In HSE06's charge −1 the passivant has left the defect's own atoms, and bonds to Si174.", "HSE06": -4.35, "HISS": -4.8, "r²SCAN": -4.31}, {"member": "H", "note": "At mid-gap HSE06 has the charge 0 when bare, and +1 with the passivant. In HSE06's charge +3 the passivant has left the vacancy's neighbours, and bonds only to O238. That charge's energies and levels are those of the open vacancy with the passivant beside it. In HSE06's charge +2 the passivant has left the vacancy's neighbours, and bonds only to O238. That charge's energies and levels are those of the open vacancy with the passivant beside it. In HSE06's charge 0 the passivant has left the defect's own atoms, and bonds to Si175. In HSE06's charge −1 the passivant has left the defect's own atoms, and bonds to Si175.", "HSE06": 0.06, "HISS": -0.08, "r²SCAN": 0.03}, {"member": "H and F", "HSE06": -3.77, "HISS": -4.16, "r²SCAN": -3.88}, {"member": "H and OH", "note": "At mid-gap HSE06 has the charge 0 when bare, and +1 with the passivant.", "HSE06": -4.18, "HISS": -4.85, "r²SCAN": -4.25}, {"member": "N", "note": "At mid-gap HSE06 has the charge 0 when bare, and −1 with the passivant. With the passivant: In HSE06's charge +2 and +1 the defect's rebonding has left Si142 short of a bond, about 4 Å away and 3.7 Å into the 4H-SiC from interface 1, the Si face, (0001), of 4H-SiC under SiO₂. A carrier on such an atom counts as staying at the defect, but the place given and the model of the images don't follow it there. ", "HSE06": -0.64, "HISS": -0.87, "r²SCAN": -1.01}, {"member": "NH", "HSE06": -2.61, "HISS": -2.99, "r²SCAN": -2.7}, {"member": "S", "note": "With the passivant: In HSE06's charge +2 the defect's rebonding has left Si147 short of a bond, about 5 Å away and 3.6 Å into the 4H-SiC from interface 1, the Si face, (0001), of 4H-SiC under SiO₂. A carrier on such an atom counts as staying at the defect, but the place given and the model of the images don't follow it there. ", "HSE06": -0.6, "HISS": -0.88, "r²SCAN": -0.62}], "agreement": {"margin": 0.05, "all methods": {"on_each_member's_sign": {"agree": 9, "disagree": 1}, "on_each_pair's_order": {"agree": 41, "disagree": 1, "too_close_to_tell": 3}}, "HISS against HSE06": {"on_each_member's_sign": {"agree": 9, "disagree": 1}, "on_each_pair's_order": {"agree": 41, "disagree": 0, "too_close_to_tell": 4}, "mean_difference": -0.366, "mean_absolute_difference_as_percent_of_the_mean_size": 14.9, "mean_absolute_difference_in_changes_between_members_as_percent_of_their_mean_size": 6.9}, "r²SCAN against HSE06": {"on_each_member's_sign": {"agree": 9, "disagree": 0, "too_close_to_tell": 1}, "on_each_pair's_order": {"agree": 42, "disagree": 0, "too_close_to_tell": 3}, "mean_difference": -0.089, "mean_absolute_difference_as_percent_of_the_mean_size": 4.4, "mean_absolute_difference_in_changes_between_members_as_percent_of_their_mean_size": 5.3}}}, {"quantity": "the level +3/+2 with the passivant, in eV over the valence edge of 4H-SiC", "methods_and_checks": ["Plane-wave PAW DFT, with waves that fade out about a cutoff of 510 eV and end at 561, the one k-point (¼, ¼, ¼) and 0.01 eV of Gaussian smearing. The meta-GGA r²SCAN and the screened hybrid HSE06 each relaxed all the atoms, at a fixed lattice. The learned potential PET-MAD proposed the forms. Each defect is in its lowest held charge, and a group such as OH is whole unless a note says otherwise. A layer's band edges are calculated apart, in the same functional on a k-mesh, and lined up by the potential at its inner atoms. They are the bulk material's, and lack a thin layer's confinement, though a monolayer's are those of the lone sheet. A crystal's have r²SCAN's shift from spin–orbit coupling, which nothing else has, and a glass's lie in the tails of its bands. Against 10 measured activation energies of H₂'s reaction with dangling bonds and of the H's loss, with zero-point terms, HSE06 was 0.35 eV off on average (16% of their size). That missed our marks, but beat predicting no change between like cases. The others' mean misses were: HISS 0.36 eV (17%), r²SCAN 0.39 eV (18%). At the Si and Ge of a channel, its barriers counted from H₂ in the gas were on average 0.33 eV too low (21%), and its energies to free an H atom 0.48 eV too high (18%). Some of the measured barriers count from H₂ dissolved in the oxide, which could move that first error by 0.1 eV (6%) either way. Those are all in Si, SiGe, SiC or SiO₂, and no other material's, passivant's or step's energy was checked. r²SCAN's anharmonic X–H stretches were on average 2.6% from 12 measured ones, some of them on free surfaces. That failed our check, as it did no better between like cases than predicting no change. Against 10 measured levels of dangling bonds at Si and SiC under SiO₂, HSE06 was 0.58 eV off on average (28% of the gap). That failed our check, as it did no better between like cases than predicting no change. On Si its +1/0 levels were on average 0.31 eV too low (28%), and its 0/−1 levels 0.13 eV too high (12%). On SiC those of a C adatom over a second-layer C, which may not be the measured centre, were 2.01 eV too high (62%). On the hollow site, which was tried afterwards, its +1/0 level was 0.43 eV too low (13%), and its 0/−1 level 0.92 eV too high (28%). Against 46 measured levels of main-group defects in bulk crystals, placed in the middle of such stacks' channels, HSE06 gave a value for 43, and was 0.13 eV off on average (7% of the gap). That missed our marks, but beat predicting no change between like cases. Against 24 measured levels of transition metals placed likewise, HSE06 was 0.18 eV off on average (13% of the gap). That passed our check. Against 9 measured levels in insulators, which are less surely assigned, HSE06 gave a value for 7, and was 0.54 eV off on average (8% of the insulator's calculated gap), mostly too low. That missed our marks, but beat predicting no change between like cases. Against 36 measured valence offsets at insulators, HSE06 was 0.73 eV off on average (36% of their size), mostly too low. That missed our marks, but beat predicting no change between like cases. HSE06's isotropic hyperfine couplings were a median of 22% from 9 measured ones. That missed our marks, but beat predicting no change between like cases. For SiO₂ on the polar faces of 4H-SiC, the HSE06 barrier for holes from 4H-SiC into amorphous SiO₂, at its (0001) face, is 0.64 eV (23%) under the median of 4 laboratories' measurements, which span 1.1 eV. For SiO₂ on the polar faces of 4H-SiC, the HSE06 barrier for electrons from the valence edge of 4H-SiC into amorphous SiO₂, at its (0001) face, is 0.72 eV (12%) under one laboratory's measurement."], "members": [{"member": "2 H", "note": "In HSE06 these two charges are never the lowest together. In HSE06's charge +4 the passivant has left the defect's own atoms, and bonds to Si176 and O238. In HSE06's charge +3 the passivant has left the defect's own atoms, and bonds to Si176 and O238. In HSE06's charge +2 the passivant has left the defect's own atoms, and bonds to Si176 and O232.", "HSE06": -1.39, "HISS": -1.03, "TASK": -2.11, "r²SCAN": -1.85}, {"member": "H", "note": "In HSE06 these two charges are never the lowest together. In HSE06's charge +3 the passivant has left the vacancy's neighbours, and bonds only to O238. That charge's energies and levels are those of the open vacancy with the passivant beside it. In HSE06's charge +2 the passivant has left the vacancy's neighbours, and bonds only to O238. That charge's energies and levels are those of the open vacancy with the passivant beside it. In HSE06's charge 0 the passivant has left the defect's own atoms, and bonds to Si175. In HSE06's charge −1 the passivant has left the defect's own atoms, and bonds to Si175.", "HSE06": 0.81, "HISS": 1.05, "TASK": 0.5, "r²SCAN": 0.36}], "agreement": {"margin": 0.05, "HISS against HSE06": {"on_each_member's_sign": {"agree": 2, "disagree": 0}, "on_each_pair's_order": {"agree": 1, "disagree": 0}, "mean_difference": 0.3, "mean_absolute_difference_as_percent_of_the_mean_size": 27.3, "mean_absolute_difference_in_changes_between_members_as_percent_of_their_mean_size": 5.5}, "TASK against HSE06": {"on_each_member's_sign": {"agree": 2, "disagree": 0}, "on_each_pair's_order": {"agree": 1, "disagree": 0}, "mean_difference": -0.515, "mean_absolute_difference_as_percent_of_the_mean_size": 46.8, "mean_absolute_difference_in_changes_between_members_as_percent_of_their_mean_size": 18.6}, "r²SCAN against HSE06": {"on_each_member's_sign": {"agree": 2, "disagree": 0}, "on_each_pair's_order": {"agree": 1, "disagree": 0}, "mean_difference": -0.455, "mean_absolute_difference_as_percent_of_the_mean_size": 41.4, "mean_absolute_difference_in_changes_between_members_as_percent_of_their_mean_size": 0.5}}}, {"quantity": "the level +2/+1 with the passivant, in eV over the valence edge of 4H-SiC", "methods_and_checks": ["Plane-wave PAW DFT, with waves that fade out about a cutoff of 510 eV and end at 561, the one k-point (¼, ¼, ¼) and 0.01 eV of Gaussian smearing. The meta-GGA r²SCAN and the screened hybrid HSE06 each relaxed all the atoms, at a fixed lattice. The learned potential PET-MAD proposed the forms. Each defect is in its lowest held charge, and a group such as OH is whole unless a note says otherwise. A layer's band edges are calculated apart, in the same functional on a k-mesh, and lined up by the potential at its inner atoms. They are the bulk material's, and lack a thin layer's confinement, though a monolayer's are those of the lone sheet. A crystal's have r²SCAN's shift from spin–orbit coupling, which nothing else has, and a glass's lie in the tails of its bands. Against 10 measured activation energies of H₂'s reaction with dangling bonds and of the H's loss, with zero-point terms, HSE06 was 0.35 eV off on average (16% of their size). That missed our marks, but beat predicting no change between like cases. The others' mean misses were: HISS 0.36 eV (17%), r²SCAN 0.39 eV (18%). At the Si and Ge of a channel, its barriers counted from H₂ in the gas were on average 0.33 eV too low (21%), and its energies to free an H atom 0.48 eV too high (18%). Some of the measured barriers count from H₂ dissolved in the oxide, which could move that first error by 0.1 eV (6%) either way. Those are all in Si, SiGe, SiC or SiO₂, and no other material's, passivant's or step's energy was checked. r²SCAN's anharmonic X–H stretches were on average 2.6% from 12 measured ones, some of them on free surfaces. That failed our check, as it did no better between like cases than predicting no change. Against 10 measured levels of dangling bonds at Si and SiC under SiO₂, HSE06 was 0.58 eV off on average (28% of the gap). That failed our check, as it did no better between like cases than predicting no change. On Si its +1/0 levels were on average 0.31 eV too low (28%), and its 0/−1 levels 0.13 eV too high (12%). On SiC those of a C adatom over a second-layer C, which may not be the measured centre, were 2.01 eV too high (62%). On the hollow site, which was tried afterwards, its +1/0 level was 0.43 eV too low (13%), and its 0/−1 level 0.92 eV too high (28%). Against 46 measured levels of main-group defects in bulk crystals, placed in the middle of such stacks' channels, HSE06 gave a value for 43, and was 0.13 eV off on average (7% of the gap). That missed our marks, but beat predicting no change between like cases. Against 24 measured levels of transition metals placed likewise, HSE06 was 0.18 eV off on average (13% of the gap). That passed our check. Against 9 measured levels in insulators, which are less surely assigned, HSE06 gave a value for 7, and was 0.54 eV off on average (8% of the insulator's calculated gap), mostly too low. That missed our marks, but beat predicting no change between like cases. Against 36 measured valence offsets at insulators, HSE06 was 0.73 eV off on average (36% of their size), mostly too low. That missed our marks, but beat predicting no change between like cases. HSE06's isotropic hyperfine couplings were a median of 22% from 9 measured ones. That missed our marks, but beat predicting no change between like cases. For SiO₂ on the polar faces of 4H-SiC, the HSE06 barrier for holes from 4H-SiC into amorphous SiO₂, at its (0001) face, is 0.64 eV (23%) under the median of 4 laboratories' measurements, which span 1.1 eV. For SiO₂ on the polar faces of 4H-SiC, the HSE06 barrier for electrons from the valence edge of 4H-SiC into amorphous SiO₂, at its (0001) face, is 0.72 eV (12%) under one laboratory's measurement."], "members": [{"member": "2 H", "note": "In HSE06 these two charges are never the lowest together. In HSE06's charge +4 the passivant has left the defect's own atoms, and bonds to Si176 and O238. In HSE06's charge +3 the passivant has left the defect's own atoms, and bonds to Si176 and O238. In HSE06's charge +2 the passivant has left the defect's own atoms, and bonds to Si176 and O232.", "HSE06": 2.38, "HISS": 2.75, "TASK": 1.95, "r²SCAN": 1.99}, {"member": "H", "note": "In HSE06 these two charges are never the lowest together. In HSE06's charge +3 the passivant has left the vacancy's neighbours, and bonds only to O238. That charge's energies and levels are those of the open vacancy with the passivant beside it. In HSE06's charge +2 the passivant has left the vacancy's neighbours, and bonds only to O238. That charge's energies and levels are those of the open vacancy with the passivant beside it. In HSE06's charge 0 the passivant has left the defect's own atoms, and bonds to Si175. In HSE06's charge −1 the passivant has left the defect's own atoms, and bonds to Si175.", "HSE06": -1.52, "HISS": -1.23, "TASK": -2.82, "r²SCAN": -2.09}, {"member": "H and F", "note": "In HSE06 these two charges are never the lowest together.", "HSE06": 2.3, "HISS": 2.68, "TASK": 2.05, "r²SCAN": 1.86}, {"member": "H and OH", "HSE06": 1.01, "HISS": 1.28, "TASK": 0.44, "r²SCAN": 0.48}, {"member": "N", "note": "With the passivant: In HSE06's charge +2 and +1 the defect's rebonding has left Si142 short of a bond, about 4 Å away and 3.7 Å into the 4H-SiC from interface 1, the Si face, (0001), of 4H-SiC under SiO₂. A carrier on such an atom counts as staying at the defect, but the place given and the model of the images don't follow it there. ", "HSE06": -0.31, "HISS": -0.15, "TASK": -0.53}, {"member": "S", "note": "With the passivant: In HSE06's charge +2 the defect's rebonding has left Si147 short of a bond, about 5 Å away and 3.6 Å into the 4H-SiC from interface 1, the Si face, (0001), of 4H-SiC under SiO₂. A carrier on such an atom counts as staying at the defect, but the place given and the model of the images don't follow it there. ", "HSE06": -0.3, "HISS": -0.02, "TASK": -0.95}], "agreement": {"margin": 0.05, "HISS against HSE06": {"on_each_member's_sign": {"agree": 5, "disagree": 0, "too_close_to_tell": 1}, "on_each_pair's_order": {"agree": 14, "disagree": 0, "too_close_to_tell": 1}, "mean_difference": 0.292, "mean_absolute_difference_as_percent_of_the_mean_size": 22.4, "mean_absolute_difference_in_changes_between_members_as_percent_of_their_mean_size": 4.9}, "TASK against HSE06": {"on_each_member's_sign": {"agree": 6, "disagree": 0}, "on_each_pair's_order": {"agree": 13, "disagree": 1, "too_close_to_tell": 1}, "mean_difference": -0.57, "mean_absolute_difference_as_percent_of_the_mean_size": 43.7, "mean_absolute_difference_in_changes_between_members_as_percent_of_their_mean_size": 23.5}, "r²SCAN against HSE06": {"on_each_member's_sign": {"agree": 4, "disagree": 0}, "on_each_pair's_order": {"agree": 6, "disagree": 0}, "mean_difference": -0.482, "mean_absolute_difference_as_percent_of_the_mean_size": 26.8, "mean_absolute_difference_in_changes_between_members_as_percent_of_their_mean_size": 4.8}}}, {"quantity": "the level +2/0 with the passivant, in eV over the valence edge of 4H-SiC", "methods_and_checks": ["Plane-wave PAW DFT, with waves that fade out about a cutoff of 510 eV and end at 561, the one k-point (¼, ¼, ¼) and 0.01 eV of Gaussian smearing. The meta-GGA r²SCAN and the screened hybrid HSE06 each relaxed all the atoms, at a fixed lattice. The learned potential PET-MAD proposed the forms. Each defect is in its lowest held charge, and a group such as OH is whole unless a note says otherwise. A layer's band edges are calculated apart, in the same functional on a k-mesh, and lined up by the potential at its inner atoms. They are the bulk material's, and lack a thin layer's confinement, though a monolayer's are those of the lone sheet. A crystal's have r²SCAN's shift from spin–orbit coupling, which nothing else has, and a glass's lie in the tails of its bands. Against 10 measured activation energies of H₂'s reaction with dangling bonds and of the H's loss, with zero-point terms, HSE06 was 0.35 eV off on average (16% of their size). That missed our marks, but beat predicting no change between like cases. The others' mean misses were: HISS 0.36 eV (17%), r²SCAN 0.39 eV (18%). At the Si and Ge of a channel, its barriers counted from H₂ in the gas were on average 0.33 eV too low (21%), and its energies to free an H atom 0.48 eV too high (18%). Some of the measured barriers count from H₂ dissolved in the oxide, which could move that first error by 0.1 eV (6%) either way. Those are all in Si, SiGe, SiC or SiO₂, and no other material's, passivant's or step's energy was checked. r²SCAN's anharmonic X–H stretches were on average 2.6% from 12 measured ones, some of them on free surfaces. That failed our check, as it did no better between like cases than predicting no change. Against 10 measured levels of dangling bonds at Si and SiC under SiO₂, HSE06 was 0.58 eV off on average (28% of the gap). That failed our check, as it did no better between like cases than predicting no change. On Si its +1/0 levels were on average 0.31 eV too low (28%), and its 0/−1 levels 0.13 eV too high (12%). On SiC those of a C adatom over a second-layer C, which may not be the measured centre, were 2.01 eV too high (62%). On the hollow site, which was tried afterwards, its +1/0 level was 0.43 eV too low (13%), and its 0/−1 level 0.92 eV too high (28%). Against 46 measured levels of main-group defects in bulk crystals, placed in the middle of such stacks' channels, HSE06 gave a value for 43, and was 0.13 eV off on average (7% of the gap). That missed our marks, but beat predicting no change between like cases. Against 24 measured levels of transition metals placed likewise, HSE06 was 0.18 eV off on average (13% of the gap). That passed our check. Against 9 measured levels in insulators, which are less surely assigned, HSE06 gave a value for 7, and was 0.54 eV off on average (8% of the insulator's calculated gap), mostly too low. That missed our marks, but beat predicting no change between like cases. Against 36 measured valence offsets at insulators, HSE06 was 0.73 eV off on average (36% of their size), mostly too low. That missed our marks, but beat predicting no change between like cases. HSE06's isotropic hyperfine couplings were a median of 22% from 9 measured ones. That missed our marks, but beat predicting no change between like cases. For SiO₂ on the polar faces of 4H-SiC, the HSE06 barrier for holes from 4H-SiC into amorphous SiO₂, at its (0001) face, is 0.64 eV (23%) under the median of 4 laboratories' measurements, which span 1.1 eV. For SiO₂ on the polar faces of 4H-SiC, the HSE06 barrier for electrons from the valence edge of 4H-SiC into amorphous SiO₂, at its (0001) face, is 0.72 eV (12%) under one laboratory's measurement."], "members": [{"member": "2 H", "note": "In HSE06's charge +4 the passivant has left the defect's own atoms, and bonds to Si176 and O238. In HSE06's charge +3 the passivant has left the defect's own atoms, and bonds to Si176 and O238. In HSE06's charge +2 the passivant has left the defect's own atoms, and bonds to Si176 and O232.", "HSE06": 1.06, "HISS": 1.34, "TASK": 0.47, "r²SCAN": 0.66}, {"member": "H and F", "HSE06": 1.24, "HISS": 1.55, "TASK": 0.74, "r²SCAN": 0.79}], "agreement": {"margin": 0.05, "HISS against HSE06": {"on_each_member's_sign": {"agree": 2, "disagree": 0}, "on_each_pair's_order": {"agree": 1, "disagree": 0}, "mean_difference": 0.295, "mean_absolute_difference_as_percent_of_the_mean_size": 25.7, "mean_absolute_difference_in_changes_between_members_as_percent_of_their_mean_size": 16.7}, "TASK against HSE06": {"on_each_member's_sign": {"agree": 2, "disagree": 0}, "on_each_pair's_order": {"agree": 1, "disagree": 0}, "mean_difference": -0.545, "mean_absolute_difference_as_percent_of_the_mean_size": 47.4, "mean_absolute_difference_in_changes_between_members_as_percent_of_their_mean_size": 50.0}, "r²SCAN against HSE06": {"on_each_member's_sign": {"agree": 2, "disagree": 0}, "on_each_pair's_order": {"agree": 1, "disagree": 0}, "mean_difference": -0.425, "mean_absolute_difference_as_percent_of_the_mean_size": 37.0, "mean_absolute_difference_in_changes_between_members_as_percent_of_their_mean_size": 27.8}}}, {"quantity": "the level +1/0 with the passivant, in eV over the valence edge of 4H-SiC", "methods_and_checks": ["Plane-wave PAW DFT, with waves that fade out about a cutoff of 510 eV and end at 561, the one k-point (¼, ¼, ¼) and 0.01 eV of Gaussian smearing. The meta-GGA r²SCAN and the screened hybrid HSE06 each relaxed all the atoms, at a fixed lattice. The learned potential PET-MAD proposed the forms. Each defect is in its lowest held charge, and a group such as OH is whole unless a note says otherwise. A layer's band edges are calculated apart, in the same functional on a k-mesh, and lined up by the potential at its inner atoms. They are the bulk material's, and lack a thin layer's confinement, though a monolayer's are those of the lone sheet. A crystal's have r²SCAN's shift from spin–orbit coupling, which nothing else has, and a glass's lie in the tails of its bands. Against 10 measured activation energies of H₂'s reaction with dangling bonds and of the H's loss, with zero-point terms, HSE06 was 0.35 eV off on average (16% of their size). That missed our marks, but beat predicting no change between like cases. The others' mean misses were: HISS 0.36 eV (17%), r²SCAN 0.39 eV (18%). At the Si and Ge of a channel, its barriers counted from H₂ in the gas were on average 0.33 eV too low (21%), and its energies to free an H atom 0.48 eV too high (18%). Some of the measured barriers count from H₂ dissolved in the oxide, which could move that first error by 0.1 eV (6%) either way. Those are all in Si, SiGe, SiC or SiO₂, and no other material's, passivant's or step's energy was checked. r²SCAN's anharmonic X–H stretches were on average 2.6% from 12 measured ones, some of them on free surfaces. That failed our check, as it did no better between like cases than predicting no change. Against 10 measured levels of dangling bonds at Si and SiC under SiO₂, HSE06 was 0.58 eV off on average (28% of the gap). That failed our check, as it did no better between like cases than predicting no change. On Si its +1/0 levels were on average 0.31 eV too low (28%), and its 0/−1 levels 0.13 eV too high (12%). On SiC those of a C adatom over a second-layer C, which may not be the measured centre, were 2.01 eV too high (62%). On the hollow site, which was tried afterwards, its +1/0 level was 0.43 eV too low (13%), and its 0/−1 level 0.92 eV too high (28%). Against 46 measured levels of main-group defects in bulk crystals, placed in the middle of such stacks' channels, HSE06 gave a value for 43, and was 0.13 eV off on average (7% of the gap). That missed our marks, but beat predicting no change between like cases. Against 24 measured levels of transition metals placed likewise, HSE06 was 0.18 eV off on average (13% of the gap). That passed our check. Against 9 measured levels in insulators, which are less surely assigned, HSE06 gave a value for 7, and was 0.54 eV off on average (8% of the insulator's calculated gap), mostly too low. That missed our marks, but beat predicting no change between like cases. Against 36 measured valence offsets at insulators, HSE06 was 0.73 eV off on average (36% of their size), mostly too low. That missed our marks, but beat predicting no change between like cases. HSE06's isotropic hyperfine couplings were a median of 22% from 9 measured ones. That missed our marks, but beat predicting no change between like cases. For SiO₂ on the polar faces of 4H-SiC, the HSE06 barrier for holes from 4H-SiC into amorphous SiO₂, at its (0001) face, is 0.64 eV (23%) under the median of 4 laboratories' measurements, which span 1.1 eV. For SiO₂ on the polar faces of 4H-SiC, the HSE06 barrier for electrons from the valence edge of 4H-SiC into amorphous SiO₂, at its (0001) face, is 0.72 eV (12%) under one laboratory's measurement."], "members": [{"member": "2 H", "note": "In HSE06 these two charges are never the lowest together. In HSE06's charge +4 the passivant has left the defect's own atoms, and bonds to Si176 and O238. In HSE06's charge +3 the passivant has left the defect's own atoms, and bonds to Si176 and O238. In HSE06's charge +2 the passivant has left the defect's own atoms, and bonds to Si176 and O232.", "HSE06": -0.25, "HISS": -0.07, "TASK": -1.0, "r²SCAN": -0.68}, {"member": "Cl", "HSE06": 2.8, "HISS": 3.19, "TASK": 2.56, "r²SCAN": 2.33}, {"member": "F", "note": "In HSE06's charge −1 the passivant has left the defect's own atoms, and bonds to Si174.", "HSE06": 2.77, "HISS": 3.19, "TASK": 2.55, "r²SCAN": 2.33}, {"member": "H", "note": "In HSE06's charge +3 the passivant has left the vacancy's neighbours, and bonds only to O238. That charge's energies and levels are those of the open vacancy with the passivant beside it. In HSE06's charge +2 the passivant has left the vacancy's neighbours, and bonds only to O238. That charge's energies and levels are those of the open vacancy with the passivant beside it. In HSE06's charge 0 the passivant has left the defect's own atoms, and bonds to Si175. In HSE06's charge −1 the passivant has left the defect's own atoms, and bonds to Si175.", "HSE06": 1.69, "HISS": 1.88, "TASK": 1.48, "r²SCAN": 1.14}, {"member": "H and F", "note": "In HSE06 these two charges are never the lowest together.", "HSE06": 0.18, "HISS": 0.42, "TASK": -0.56, "r²SCAN": -0.29}, {"member": "H and OH", "HSE06": 2.13, "HISS": 2.6, "TASK": 1.78, "r²SCAN": 1.75}, {"member": "N", "note": "With the passivant: In HSE06's charge +2 and +1 the defect's rebonding has left Si142 short of a bond, about 4 Å away and 3.7 Å into the 4H-SiC from interface 1, the Si face, (0001), of 4H-SiC under SiO₂. A carrier on such an atom counts as staying at the defect, but the place given and the model of the images don't follow it there. ", "HSE06": -0.04, "HISS": 0.15, "TASK": -0.72, "r²SCAN": -0.56}, {"member": "S", "note": "With the passivant: In HSE06's charge +2 the defect's rebonding has left Si147 short of a bond, about 5 Å away and 3.6 Å into the 4H-SiC from interface 1, the Si face, (0001), of 4H-SiC under SiO₂. A carrier on such an atom counts as staying at the defect, but the place given and the model of the images don't follow it there. ", "HSE06": -0.3, "HISS": -0.12, "TASK": -0.56}], "agreement": {"margin": 0.05, "HISS against HSE06": {"on_each_member's_sign": {"agree": 7, "disagree": 0, "too_close_to_tell": 1}, "on_each_pair's_order": {"agree": 26, "disagree": 0, "too_close_to_tell": 2}, "mean_difference": 0.283, "mean_absolute_difference_as_percent_of_the_mean_size": 22.2, "mean_absolute_difference_in_changes_between_members_as_percent_of_their_mean_size": 8.7}, "TASK against HSE06": {"on_each_member's_sign": {"agree": 6, "disagree": 1, "too_close_to_tell": 1}, "on_each_pair's_order": {"agree": 24, "disagree": 1, "too_close_to_tell": 3}, "mean_difference": -0.431, "mean_absolute_difference_as_percent_of_the_mean_size": 34.0, "mean_absolute_difference_in_changes_between_members_as_percent_of_their_mean_size": 17.4}, "r²SCAN against HSE06": {"on_each_member's_sign": {"agree": 5, "disagree": 1, "too_close_to_tell": 1}, "on_each_pair's_order": {"agree": 20, "disagree": 0, "too_close_to_tell": 1}, "mean_difference": -0.466, "mean_absolute_difference_as_percent_of_the_mean_size": 33.1, "mean_absolute_difference_in_changes_between_members_as_percent_of_their_mean_size": 4.3}}}, {"quantity": "the level 0/−1 with the passivant, in eV over the valence edge of 4H-SiC", "methods_and_checks": ["Plane-wave PAW DFT, with waves that fade out about a cutoff of 510 eV and end at 561, the one k-point (¼, ¼, ¼) and 0.01 eV of Gaussian smearing. The meta-GGA r²SCAN and the screened hybrid HSE06 each relaxed all the atoms, at a fixed lattice. The learned potential PET-MAD proposed the forms. Each defect is in its lowest held charge, and a group such as OH is whole unless a note says otherwise. A layer's band edges are calculated apart, in the same functional on a k-mesh, and lined up by the potential at its inner atoms. They are the bulk material's, and lack a thin layer's confinement, though a monolayer's are those of the lone sheet. A crystal's have r²SCAN's shift from spin–orbit coupling, which nothing else has, and a glass's lie in the tails of its bands. Against 10 measured activation energies of H₂'s reaction with dangling bonds and of the H's loss, with zero-point terms, HSE06 was 0.35 eV off on average (16% of their size). That missed our marks, but beat predicting no change between like cases. The others' mean misses were: HISS 0.36 eV (17%), r²SCAN 0.39 eV (18%). At the Si and Ge of a channel, its barriers counted from H₂ in the gas were on average 0.33 eV too low (21%), and its energies to free an H atom 0.48 eV too high (18%). Some of the measured barriers count from H₂ dissolved in the oxide, which could move that first error by 0.1 eV (6%) either way. Those are all in Si, SiGe, SiC or SiO₂, and no other material's, passivant's or step's energy was checked. r²SCAN's anharmonic X–H stretches were on average 2.6% from 12 measured ones, some of them on free surfaces. That failed our check, as it did no better between like cases than predicting no change. Against 10 measured levels of dangling bonds at Si and SiC under SiO₂, HSE06 was 0.58 eV off on average (28% of the gap). That failed our check, as it did no better between like cases than predicting no change. On Si its +1/0 levels were on average 0.31 eV too low (28%), and its 0/−1 levels 0.13 eV too high (12%). On SiC those of a C adatom over a second-layer C, which may not be the measured centre, were 2.01 eV too high (62%). On the hollow site, which was tried afterwards, its +1/0 level was 0.43 eV too low (13%), and its 0/−1 level 0.92 eV too high (28%). Against 46 measured levels of main-group defects in bulk crystals, placed in the middle of such stacks' channels, HSE06 gave a value for 43, and was 0.13 eV off on average (7% of the gap). That missed our marks, but beat predicting no change between like cases. Against 24 measured levels of transition metals placed likewise, HSE06 was 0.18 eV off on average (13% of the gap). That passed our check. Against 9 measured levels in insulators, which are less surely assigned, HSE06 gave a value for 7, and was 0.54 eV off on average (8% of the insulator's calculated gap), mostly too low. That missed our marks, but beat predicting no change between like cases. Against 36 measured valence offsets at insulators, HSE06 was 0.73 eV off on average (36% of their size), mostly too low. That missed our marks, but beat predicting no change between like cases. HSE06's isotropic hyperfine couplings were a median of 22% from 9 measured ones. That missed our marks, but beat predicting no change between like cases. For SiO₂ on the polar faces of 4H-SiC, the HSE06 barrier for holes from 4H-SiC into amorphous SiO₂, at its (0001) face, is 0.64 eV (23%) under the median of 4 laboratories' measurements, which span 1.1 eV. For SiO₂ on the polar faces of 4H-SiC, the HSE06 barrier for electrons from the valence edge of 4H-SiC into amorphous SiO₂, at its (0001) face, is 0.72 eV (12%) under one laboratory's measurement."], "members": [{"member": "Cl", "HSE06": 2.97, "HISS": 3.51, "TASK": 2.8, "r²SCAN": 2.4}, {"member": "F", "note": "In HSE06's charge −1 the passivant has left the defect's own atoms, and bonds to Si174.", "HSE06": 2.8, "HISS": 3.3, "TASK": 2.77, "r²SCAN": 2.31}, {"member": "H", "note": "In HSE06's charge +3 the passivant has left the vacancy's neighbours, and bonds only to O238. That charge's energies and levels are those of the open vacancy with the passivant beside it. In HSE06's charge +2 the passivant has left the vacancy's neighbours, and bonds only to O238. That charge's energies and levels are those of the open vacancy with the passivant beside it. In HSE06's charge 0 the passivant has left the defect's own atoms, and bonds to Si175. In HSE06's charge −1 the passivant has left the defect's own atoms, and bonds to Si175.", "HSE06": 2.56, "HISS": 3.07, "TASK": 2.23, "r²SCAN": 2.17}, {"member": "H and OH", "note": "In HSE06 these two charges are never the lowest together.", "HSE06": 3.62, "HISS": 4.09, "TASK": 3.4, "r²SCAN": 3.15}, {"member": "N", "note": "With the passivant: In HSE06's charge +2 and +1 the defect's rebonding has left Si142 short of a bond, about 4 Å away and 3.7 Å into the 4H-SiC from interface 1, the Si face, (0001), of 4H-SiC under SiO₂. A carrier on such an atom counts as staying at the defect, but the place given and the model of the images don't follow it there. ", "HSE06": 1.1, "HISS": 1.48, "TASK": 0.61, "r²SCAN": 0.7}], "agreement": {"margin": 0.05, "HISS against HSE06": {"on_each_member's_sign": {"agree": 5, "disagree": 0}, "on_each_pair's_order": {"agree": 10, "disagree": 0}, "mean_difference": 0.48, "mean_absolute_difference_as_percent_of_the_mean_size": 18.4, "mean_absolute_difference_in_changes_between_members_as_percent_of_their_mean_size": 6.6}, "TASK against HSE06": {"on_each_member's_sign": {"agree": 5, "disagree": 0}, "on_each_pair's_order": {"agree": 9, "disagree": 0, "too_close_to_tell": 1}, "mean_difference": -0.248, "mean_absolute_difference_as_percent_of_the_mean_size": 9.5, "mean_absolute_difference_in_changes_between_members_as_percent_of_their_mean_size": 19.8}, "r²SCAN against HSE06": {"on_each_member's_sign": {"agree": 5, "disagree": 0}, "on_each_pair's_order": {"agree": 10, "disagree": 0}, "mean_difference": -0.464, "mean_absolute_difference_as_percent_of_the_mean_size": 17.8, "mean_absolute_difference_in_changes_between_members_as_percent_of_their_mean_size": 8.3}}}]}